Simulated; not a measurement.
{"formula": "MgAl2S4", "space_group": "Pnma", "property": "point defect", "of": {"defect": "Fe on Mg's site"}, "method": {"name": "HSE06 supercell at one k-point, with the atoms held where r²SCAN left them after a search in PBEsol, and corrected for its size", "program": "VASP 6.6.1, with our DFT code for the band gap and the permittivities, and pydefect 0.10.1 for the correction", "known_error": "Twelve levels of V to Ni in five semiconductors, none an oxide or halide, lay 0.2 eV too near the valence band on average and up to 0.75."}, "notes": ["Charges from +4 to −2 were calculated, in a supercell of 112 atoms whose images lie 13.9 Å apart. There, at one mean-value k-point, away from Γ, VASP relaxed 37 defect structures with PBEsol, and then, with r²SCAN, the best at each charge that the defect held. A relaxation stops, often at its first step in the second functional, once it is predicted to gain under 4 meV more in the first or 8 meV in the second, and that gain is counted. One that runs out of steps may have up to 50 meV left. The size correction (after Kumagai and Oba) uses a static permittivity of 9.3 to 10.1 by axis.", "Where Fe has a partly filled d or f shell, its levels are less sure, since its structures and spins come from semilocal functionals, and a hybrid too can misplace such a shell.", "An electron that might trap itself beside it wasn't sought. Only the nearest neighbours are listed, so longer bonds may be left out.", "The remaining notes are on the crystal's structure and ground state.", "The gap in r²SCAN is typically 20 to 30% too narrow, by our tests."], "caution": "Some of these results are doubtful; see the notes after them.", "structure": {"cell": {"a": 12.549, "b": 7.234, "c": 5.925}, "sites": [["Mg", "4c", 0.2347, 0.25, 0.4979], ["Al", "4a", 0, 0, 0], ["Al", "4c", 0.4149, 0.25, 0.91], ["S", "4c", 0.0739, 0.25, 0.7711], ["S", "4c", 0.4158, 0.25, 0.2868], ["S", "8d", 0.158, 0.5048, 0.2396]], "relaxed_in": "r²SCAN", "starting_structure": "a measured one from the Crystallography Open Database"}, "values": {"host_band_gap_eV": 4.06, "stable_charges": [1, 0, -1], "transition_levels": [{"charges": "+1/0", "above_valence_band_eV": 0.85, "below_conduction_band_eV": 3.22}, {"charges": "0/-1", "above_valence_band_eV": 3.63, "below_conduction_band_eV": 0.43}]}, "ground_state": {"method": "r²SCAN", "program": "our DFT code", "energy_above_hull_meV_per_atom": 0, "magnetic_order": "none"}, "notes_on_the_results": {"notes": ["VASP then ran HSE06 on seven of the defect's structures and on the perfect cell, with the atoms held. Those are the states that were stable in r²SCAN or might become so, with any other spin that lay lowest in PBEsol but that neither of the two could hold, and the hybrid hasn't tested any other charge. The valence-band top is the perfect cell's highest level, moved by r²SCAN's step from its k-point to the true top, and the gap of 4.1 eV is HSE06's by our DFT code.", "As the Fermi level rises through the gap, the defect's charge goes from +1 to 0, then −1. (+1/0) lies 0.85 eV above the valence-band top and 3.22 eV below the conduction-band bottom. (0/−1) lies 3.63 eV above the valence-band top and 0.43 eV below the conduction-band bottom.", "Counting from the valence-band top, the study from r²SCAN's energies, in the same gap, has (+2/+1) at 0.07 eV; (+1/0) at 1.34 eV; (0/−1) at 3.37 eV.", "At a charge of 0, with four unpaired electrons and 95% of the atoms' spin on one Fe, it has 6 S at 2.54 to 2.61 Å, where Mg had 6 S at 2.58 to 2.65 Å. At a charge of −1, with three unpaired electrons and 97% of the atoms' spin on one Fe, it has 6 S at 2.51 to 2.63 Å, where Mg had 6 S at 2.58 to 2.65 Å. At a charge of +1, with five unpaired electrons and 87% of the atoms' spin on one Fe, it has 6 S at 2.45 to 2.61 Å, where Mg had 6 S at 2.58 to 2.65 Å.", "In HSE06 some of the charge is in a band at a charge of +4 and −2, so those are left out.", "HSE06 often makes so wide a gap too narrow, by a few tenths of an eV or, in the widest, by over 2 eV, so levels may lie further from one edge or both than is given, and one just inside the true gap may be missed.", "The remaining notes are on the crystal's structure and ground state.", "Only estimates put some other structures of this formula higher, so one may still be lower. They rest on stored DFT results in ABINIT's r²SCAN, shifted by a fit to the scale of our DFT code's r²SCAN. Only the shift depends on structures that a learned potential relaxed."]}, "run_times": {"this_property": ["Our DFT code, r²SCAN single point (28 atoms, 16 k-points): 13 s on 4 vCPUs (AMD EPYC).", "Our DFT code, HSE06 single point with band energies (28 atoms, 18 k-points, bands at 4 k-points): 3.2 min on 16 vCPUs (AMD EPYC).", "Our DFT code, r²SCAN single point with band energies (28 atoms, 40 k-points, bands at 4 k-points): 18 s on 4 vCPUs (AMD EPYC).", "Our DFT code, r²SCAN DFPT Γ-point phonons, permittivity and Born charges with their ground state (28 atoms, 16 k-points, further k-points of its own for the field's response): 67 s on 16 vCPUs (AMD EPYC).", "pydefect, finite-size charge corrections, 46 runs: 2 to 4 s each on 4 vCPUs, summing to 1.9 min.", "Its runs, timed or not, include those on the perfect crystal, and the semilocal search for the defect's structures."]}}